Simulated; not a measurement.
{"formula": "Ba2YCr2F11", "space_group": "P3_2", "property": "effective masses", "method": {"name": "r²SCAN+U without spin–orbit coupling or phonons, as the bare bands' conductivity masses, averaged over each edge's carriers at 300 K", "program": "The DFT code and BoltzTraP2 26.3.1"}, "notes": ["A carrier's mass is the harmonic mean over directions.", "The distance to the next band is the least at one k-point, among the states within 0.1 eV of the edge.", "A density-of-states mass is that of one band with both spins which would hold as many carriers.", "The moments are held in their order, which a real crystal may have lost at 300 K. Another order, even of nearly the same energy, can halve or double a heavy mass.", "Values are capped at 50 mₑ. A heavier mass is only rough, and the interpolation's noise can make it far too light.", "These masses can depend strongly on the U, and with the same U two codes differed by a quarter in one of our tests. Real carriers in such a crystal may hop as small polarons, which are left out.", "Coordinates of k are in the reciprocal axes of the conventional cell.", "The remaining notes are on the crystal's structure and ground state.", "In our tests on five chlorides and bromides, the gap in r²SCAN with a U was up to 1.5 eV too narrow. We have tested no fluoride, whose gap may be several eV too narrow.", "r²SCAN+U can choose the wrong magnetic order, or give one to a crystal that really has none."], "caution": "Some of these results are doubtful; see the notes after them.", "values": {"electron_mass_mₑ": 25, "electron_masses_by_direction_mₑ": {"in the ab plane": "over 50", "along c": 9.1}, "electron_density_of_states_mass_mₑ": 9.7, "effective_density_of_conduction_states_at_300_K_per_cm3": 7.6e+20, "conduction_bottom_at": "near k = (0.67, −0.33, 0.03)", "distance_to_the_next_conduction_band_of_its_spin_eV": 0.0, "distance_to_the_conduction_bottom_of_the_other_spin_eV": 1.11, "hole_mass_mₑ": "over 50", "hole_masses_by_direction_mₑ": {"in the ab plane": "over 50", "along c": "over 50"}, "hole_density_of_states_mass_mₑ": 19, "effective_density_of_valence_states_at_300_K_per_cm3": 2.1e+21, "valence_top_at": "M", "distance_to_the_next_valence_band_of_its_spin_eV": 0.0, "distance_to_the_valence_top_of_the_other_spin_eV": "over 3"}, "structure": {"cell": {"a": 7.826, "c": 13.27}, "sites": [["Ba", "3a", -0.012, 0.1358, 0], ["Ba", "3a", 0.5055, 0.1896, 0.7978], ["Y", "3a", 0.1995, 0.5611, 0.2356], ["Cr", "3a", 0.0331, 0.3791, 0.7339], ["Cr", "3a", 0.3378, 0.2865, 0.5664], ["F", "3a", -0.0273, 0.3832, 0.1296], ["F", "3a", 0.0385, 0.2785, 0.3124], ["F", "3a", 0.0929, 0.5163, 0.6011], ["F", "3a", 0.0695, 0.1547, 0.5124], ["F", "3a", 0.062, 0.791, 0.0382], ["F", "3a", 0.1211, 0.4689, 0.8916], ["F", "3a", 0.257, 0.6439, 0.4118], ["F", "3a", 0.2905, 0.1655, 0.1423], ["F", "3a", 0.3682, 0.3349, 0.9413], ["F", "3a", 0.4691, 0.371, 0.4293], ["F", "3a", 0.599, 0.3596, 0.6188]], "relaxed_in": "r²SCAN+U (U = 1 eV on Cr)", "starting_structure": "a calculated one from the Materials Project"}, "ground_state": {"method": "r²SCAN+U", "program": "dft", "energy_above_hull_meV_per_atom": 89, "magnetic_order": "ferromagnetic", "kind_of_order_is_decided_in_this_method": false}, "notes_on_the_results": {"notes": ["Electrons, whose edge lies at a point near k = (0.67, −0.33, 0.03): 160 mₑ in the ab plane and 9.11 along c, with a harmonic mean of 24.5. Their density-of-states mass, that of one band with both spins which would hold as many carriers as all their valleys do, is 9.71 mₑ. At the edge's own wavevector, the next band of its spin lies 0.13 eV higher. Among the states within 0.1 eV of the edge, that vertical distance falls to zero. The other spin's edge lies about 1.11 eV higher.", "The valence band comes within 0.02 eV of its top at a point near k = (0.67, −0.33, 0.03) too.", "Holes, whose edge lies at M: 190 mₑ in the ab plane and 470 along c, with a harmonic mean of 230. Their band comes within 0.02 eV of that edge at a point near k = (0.67, −0.33, 0.03), where the gap counts as direct. Their density-of-states mass, that of one band with both spins which would hold as many carriers as all their valleys do, is 19.4 mₑ. At the edge's own wavevector, the next band of its spin lies 0.02 eV lower. Among the states within 0.1 eV of the edge, that vertical distance falls to zero. The other spin's edge lies about 3.91 eV lower.", "The gap of these bands, 2.35 eV, is well under HSE06's, 4.27, but HSE06 can overstate the gaps of such compounds, so either may be the nearer.", "The remaining notes are on the crystal's structure and ground state.", "The crystal's relaxation moved far from the starting structure.", "The lowest calculated mixture of competing phases rests on the fitted energy of Cr, with which that metal's compounds are usually off by 0.1 eV for each of its atoms, and seldom by over 0.3. Alloys and other metal-rich compounds of Cr are left out in r²SCAN+U, and one of them might lower the mixture.", "The magnetic order is undecided, since the lowest states are too close to rank with confidence."], "on_the_method": {"known_error": "We have no test on magnets or on bands as narrow as its electrons' and holes', whose masses depend strongly on the functional and the U, and whose real carriers often hop as small polarons."}}, "run_times": {"this_property": ["r²SCAN+U single point with band energies, 6 runs (48 atoms, 72 k-points, spin-polarised): from 38 s (bands at 1 k-point) to 17 min (bands at 320 k-points) on 16 vCPUs, summing to 42 min.", "BoltzTraP2, band interpolation and Boltzmann transport (48 atoms, 11 bands, 140 irreducible k-points): 3 s on 4 vCPUs (Intel Xeon).", "Together these used 11 vCPU-hours."]}}